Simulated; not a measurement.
{"series": "Capture at the levels of W_Hf–H_i in monoclinic HfO₂", "what_changes": "the charge", "about": "These values are gathered from the members' own records, and the series may have further members that aren't given here. A pair of members is compared in the methods that have both. The methods disagree on it if two put it in opposite orders, each by more than any stated margin, and it's otherwise too close to tell if one is within that margin. Signs are counted likewise. A percentage is null where the mean size is within the margin. Agreement between methods doesn't show that they're right.", "quantities": [{"quantity": "the level above the valence band, in eV", "methods_and_checks": ["DFT, in supercells of 120 to 224 sites, with the screened hybrid HSE06, r²SCAN with 1/ε∞ of exact exchange (DD-r²SCAN), the middle-range hybrid HISS and plain r²SCAN. Each has its own band edges and its own curves, along the line between the two charges' minima. A small v is a vacancy. HSE06's levels passed their lab check, missing 55 measured ones, mostly in Si, Ge and GaN, by 0.13 eV on average (10% of the gap), while HISS's and r²SCAN's failed it. HSE06's differences within a host missed by 0.14 eV, nearly their own mean size, its only three in oxides were about 0.4 eV too shallow, and no gate oxide or silicon nitride was checked."], "members": [{"member": "(+3/+2)", "note": "Its own record has further notes.", "HSE06": 2.62, "DD-r²SCAN": 2.94, "HISS": 2.95, "r²SCAN": 2.03}, {"member": "(+2/+1)", "note": "Its own record has further notes.", "HSE06": 3.29, "DD-r²SCAN": 3.58, "HISS": 3.7, "r²SCAN": 2.61}, {"member": "(+1/0)", "note": "Its own record has further notes.", "HSE06": 3.44, "DD-r²SCAN": 3.95, "HISS": 4.2, "r²SCAN": 2.51}, {"member": "(0/-1)", "HSE06": 4.7, "DD-r²SCAN": 5.02, "HISS": 5.22, "r²SCAN": 3.96}, {"member": "(-2/-3)", "HSE06": 5.21, "DD-r²SCAN": 5.76, "HISS": 6.01, "r²SCAN": 4.37}], "agreement": {"margin": 0.03, "all methods": {"on_each_member's_sign": {"agree": 5, "disagree": 0}, "on_each_pair's_order": {"agree": 9}}, "DD-r²SCAN against HSE06": {"on_each_member's_sign": {"agree": 5, "disagree": 0}, "on_each_pair's_order": {"agree": 10, "disagree": 0}, "mean_difference": 0.398, "mean_absolute_difference_as_percent_of_the_mean_size": 10.3, "mean_absolute_difference_in_changes_between_members_as_percent_of_their_mean_size": 10.8}, "HISS against HSE06": {"on_each_member's_sign": {"agree": 5, "disagree": 0}, "on_each_pair's_order": {"agree": 10, "disagree": 0}, "mean_difference": 0.564, "mean_absolute_difference_as_percent_of_the_mean_size": 14.6, "mean_absolute_difference_in_changes_between_members_as_percent_of_their_mean_size": 19.6}, "r²SCAN against HSE06": {"on_each_member's_sign": {"agree": 5, "disagree": 0}, "on_each_pair's_order": {"agree": 9}, "mean_difference": -0.756, "mean_absolute_difference_as_percent_of_the_mean_size": 19.6, "mean_absolute_difference_in_changes_between_members_as_percent_of_their_mean_size": 12.7}}}, {"quantity": "the mean of the two charges' relaxation energies, in eV", "methods_and_checks": ["DFT, in supercells of 120 to 224 sites, with the screened hybrid HSE06, r²SCAN with 1/ε∞ of exact exchange (DD-r²SCAN), the middle-range hybrid HISS and plain r²SCAN. Each has its own band edges and its own curves, along the line between the two charges' minima. A small v is a vacancy. These missed their lab check: 20 in HSE06, mostly in GaN, were too large by 0.17 eV on average (53% of their mean), as an offset and not a factor, though changes within a host were good to 28%."], "members": [{"member": "(+3/+2)", "note": "Its own record has further notes.", "HSE06": 0.92, "r²SCAN": 0.84}, {"member": "(+2/+1)", "note": "Its own record has further notes.", "HSE06": 0.98, "DD-r²SCAN": 1.03, "HISS": 1.06, "r²SCAN": 0.9}, {"member": "(+1/0)", "note": "Its own record has further notes. r²SCAN's rests on an extended curve.", "HSE06": 2.64, "DD-r²SCAN": 2.77, "HISS": 2.9, "r²SCAN": 2.77}, {"member": "(0/-1)", "note": "r²SCAN's rests on an extended curve.", "HSE06": 1.3, "DD-r²SCAN": 1.34, "HISS": 1.4, "r²SCAN": 1.18}, {"member": "(-2/-3)", "HSE06": 0.87, "DD-r²SCAN": 0.92, "HISS": 0.97}]}, {"quantity": "the classical barrier to capturing an electron, in eV, where the level is in the gap and the curves give one under 2.5", "methods_and_checks": ["DFT, in supercells of 120 to 224 sites, with the screened hybrid HSE06, r²SCAN with 1/ε∞ of exact exchange (DD-r²SCAN), the middle-range hybrid HISS and plain r²SCAN. Each has its own band edges and its own curves, along the line between the two charges' minima. A small v is a vacancy. These missed their lab check: half of 16 in HSE06 were 0.12 to 2.3 eV where the measured activation energy is under 0.09, so a high one doesn't show that the real capture is slow."], "members": [{"member": "(+3/+2)", "note": "Its own record has further notes. HSE06's and DD-r²SCAN's rest on an extended curve."}, {"member": "(+2/+1)", "note": "Its own record has further notes. DD-r²SCAN's and r²SCAN's rest on an extended curve."}, {"member": "(+1/0)", "note": "Its own record has further notes. HSE06's is 0.0 to 0.1, by where the extension begins. DD-r²SCAN's rests on an extended curve. In DD-r²SCAN the carrier moves to other atoms on the way to the conduction band, and the curves follow it.", "DD-r²SCAN": 0.0}, {"member": "(0/-1)", "note": "DD-r²SCAN's and r²SCAN's rest on an extended curve.", "HSE06": 0.01, "DD-r²SCAN": 0.02, "HISS": 0.0, "r²SCAN": 0.06}, {"member": "(-2/-3)", "HSE06": 0.04, "DD-r²SCAN": 0.0, "HISS": 0.04}]}, {"quantity": "the classical barrier to capturing a hole, in eV, where the level is in the gap and the curves give one under 2.5", "methods_and_checks": ["DFT, in supercells of 120 to 224 sites, with the screened hybrid HSE06, r²SCAN with 1/ε∞ of exact exchange (DD-r²SCAN), the middle-range hybrid HISS and plain r²SCAN. Each has its own band edges and its own curves, along the line between the two charges' minima. A small v is a vacancy. These missed their lab check: half of 16 in HSE06 were 0.12 to 2.3 eV where the measured activation energy is under 0.09, so a high one doesn't show that the real capture is slow."], "members": [{"member": "(+3/+2)", "note": "Its own record has further notes."}, {"member": "(+2/+1)", "note": "Its own record has further notes. HSE06's, DD-r²SCAN's, HISS's and r²SCAN's rest on an extended curve."}, {"member": "(+1/0)", "note": "Its own record has further notes.", "r²SCAN": 0.0}, {"member": "(0/-1)", "note": "HSE06's is over 2.5. r²SCAN's rests on an extended curve."}, {"member": "(-2/-3)", "note": "HSE06's is over 2.5."}]}]}